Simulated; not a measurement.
{"formula": "Mg3VO4", "space_group": "Cmmm", "property": "pair of antisites", "of": {"defect": "Mg and V on each other's sites", "charge": 0}, "method": {"name": "r²SCAN+U (U = 1 eV on V) supercell, relaxed in a fixed cell", "program": "dft", "known_error": "It wasn't checked against measurement; in our tests larger cells changed it by up to 0.52 eV, and may change it by more where the two atoms aren't neighbours or leave their sites."}, "notes": ["Two nearby atoms of unlike elements, from among Mg and V, were exchanged in an antiferromagnetic supercell of 96 atoms that repeats every 10.4 Å, and all atoms were relaxed in the fixed cell.", "Only the neutral defect was calculated, though in a crystal with a gap a charged one may cost less.", "An element's sites are numbered in the order in which the structure lists them.", "The remaining notes are on the crystal's structure and ground state.", "In our tests on oxides, the gap in r²SCAN with a U missed measured ones by 0.5 eV on average, and was about as often too wide as too narrow.", "r²SCAN+U can choose the wrong magnetic order, or give one to a crystal that really has none."], "caution": "Some of these results are doubtful; see the notes after them.", "values": {"energy_to_exchange_two_nearby_atoms_eV": 0.02}, "structure": {"cell": {"a": 6.017, "b": 8.494, "c": 2.976}, "sites": [["Mg", "2a", 0, 0, 0], ["Mg", "4f", 0.25, 0.25, 0.5], ["V", "2b", 0.5, 0, 0], ["O", "4h", 0.2414, 0, 0.5], ["O", "4i", 0, 0.2467, 0]], "relaxed_in": "r²SCAN+U (U = 1 eV on V)", "starting_structure": "a calculated one from the Open Quantum Materials Database"}, "ground_state": {"method": "r²SCAN+U", "program": "dft", "energy_above_hull_meV_per_atom": 6, "magnetic_order": "antiferromagnetic"}, "notes_on_the_results": {"notes": ["The cheapest pair is Mg2–V (3.00 Å), whose exchange takes 0.02 eV.", "The mean distance to the atoms that were nearest to each site goes from 2.12 to 2.16 Å with V on Mg2's site (6 O) and from 2.15 to 2.11 Å with Mg on V's site (6 O).", "The exchanged atoms' moments: V +2.2 μB, against +2.2 on its own site. Each is counted in a sphere whose size follows the atom's shortest bond, so part of a change can come from that. The crystal's gap in r²SCAN+U is 2.54 eV, and the swap leaves no level deep in it, and no free electrons or holes. Its filled levels lie up to about 0.2 eV above the valence band.", "With a U, electrons can settle in several states. Those beside the swap weren't fully searched, and no start moved an electron between atoms, so a lower state may have been missed.", "A learned potential (PET-OMat) gave DFT its first guesses, and found no other low minimum by pushing the atoms around this pair, leaving aside any in which it goes back. Also relaxed: another Mg2–V (3.00 Å), 0.01 eV higher; Mg1–V (3.01 Å), 0.17 eV higher.", "The remaining notes are on the crystal's structure and ground state.", "The lowest calculated mixture of competing phases rests on the fitted energy of V, with which that metal's compounds are usually off by 0.1 eV for each of its atoms, and seldom by over 0.3. Alloys and other metal-rich compounds of V are left out in r²SCAN+U, and one of them might lower the mixture."]}, "run_times": {"this_property": ["The learned potential PET-OMat, relaxations of a supercell with an antisite pair (96 atoms, 3 defect positions): 33 s on 16 vCPUs (AMD EPYC).", "r²SCAN+U relaxation in a fixed cell, 4 runs (96 atoms, 8 k-points, spin-polarised): from 65 s (5 steps) to 2.4 min (4 steps) on 16 vCPUs (Intel Xeon), summing to 6.3 min.", "r²SCAN+U single point, 6 runs (spin-polarised): from 8 s (16 atoms, 162 k-points) to 3.6 min (96 atoms, 3×3×3 k-mesh) on 16 vCPUs (Intel Xeon), summing to 9.9 min.", "r²SCAN+U single point (16 atoms, 48 k-points, spin-polarised): 20 s on 4 vCPUs (Intel Xeon).", "Together these used 4.5 vCPU-hours.", "Its runs, timed or not, include those on the perfect crystal."]}}